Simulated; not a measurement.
{"formula": "BaMn2P2", "space_group": "I4/mmm", "property": "sound speeds, the Debye temperature, and rough estimates of the thermal conductivity", "method": {"name": "Christoffel's equation for sound, starting from the crystal as relaxed in vdW-DF3-opt2", "program": "VASP 6.6.1", "run_in": "vdW-DF3-opt2", "by_quantity": ["Debye temperature, longitudinal speed of sound, transverse speed of sound: vdW-DF3-opt2, from the elastic constants"], "in_general": "The elastic constants, from strained cells in the ground state's own method, give the speeds and the Debye temperature. Cahill's model gives the conductivity of a glass, and Slack's formula a rough one for the crystal, with no scattering calculated and the anharmonicity guessed from Poisson's ratio. In our test on 51 measured crystals, with r²SCAN's elastic constants, Slack's was typically off by a factor of 2.6, either way. The ground state's own program gives the stresses. Our own scripts fit the elastic constants to them, and apply the published formulas."}, "structure": {"cell": {"a": 3.769, "c": 12.727}, "sites": [["Ba", "2a", 0, 0, 0], ["Mn", "4d", 0, 0.5, 0.25], ["P", "4e", 0, 0, 0.3488]], "relaxed_in": "vdW-DF3-opt2", "starting_structure": "a measured one from the Crystallography Open Database"}, "values": {"longitudinal_sound_speed_of_a_polycrystal_in_km/s": 5.31, "shear_sound_speed_of_a_polycrystal_in_km/s": 2.98, "Debye_mean_of_the_sound_speeds_in_km/s": 3.28, "highest_sound_speed_in_any_direction_in_km/s": 5.87, "lowest_sound_speed_in_any_direction_in_km/s": 2.45, "acoustic_impedance_of_a_polycrystal_in_MRayl": 30.1, "Debye_temperature_from_the_elastic_constants_in_K": 372, "least_lattice_thermal_conductivity_at_300_K_by_Cahill's_model_in_W/(m_K)": 0.82, "lattice_thermal_conductivity_at_300_K_by_Slack's_formula_in_W/(m_K)": null}, "notes_on_the_results": {"notes": ["Sound, from the elastic constants by VASP's vdW-DF3-opt2: in a polycrystal 5.31 km/s lengthwise and 2.98 in shear, from a bulk modulus of 92.8 GPa, a shear modulus of 50.4 GPa and a density of 5.68 g/cm³. Its acoustic impedance is 30.1 MRayl.", "The three waves' speeds in km/s are 5.15, 3.83 and 3.12 along a; 4.64, 3.12 and 3.12 along c. Over all directions they range from 2.45 to 5.87.", "Debye temperature: 372 K, from a mean speed of 3.28 km/s, which is over the single crystal's directions and weights the slowest waves most.", "Cahill's model gives 0.82 W/(m K) at 300 K for the conductivity that its lattice would have as a glass, which is roughly the least that it could have.", "In vdW-DF3-opt2 it is a metal, whose electrons carry and scatter heat, so Slack's estimate is left out."]}, "run_times": {"this_calculation": ["The learned potential PET-OMat, finite-difference Hessian to precondition DFT's relaxation, 5 runs (5 atoms): 11 to 14 s each on 4 vCPUs (AMD EPYC), summing to 64 s.", "VASP, vdW-DF3-opt2 relaxation in a fixed cell for the elastic constants, 5 runs (5 atoms, 18×18×18 k-mesh, spin-polarised): from 17 min (3 steps) to 2.5 h (4 steps) on 16 vCPUs (AMD EPYC), summing to 7.3 h.", "Together these used 116 vCPU-hours."]}}